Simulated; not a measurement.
{"formula": "CaMn(CO3)2", "space_group": "R-3", "property": "vacancy", "of": {"defect": "C vacancy", "charge": 0}, "method": {"name": "r²SCAN+U (U = 1.7 eV on Mn) supercell, relaxed in a fixed cell", "program": "dft", "known_error": ""}, "notes": ["It is in an antiferromagnetic supercell of 120 atoms that repeats every 11.5 Å.", "No start put an electron or a hole on a chosen atom, so a lower state in which one is trapped may have been missed.", "In the compound the chemical potential of C is at most its element's, and wherever it is lower, the vacancy costs less by as much.", "Only the neutral defect was calculated, though in a crystal with a gap a charged one may cost less.", "The remaining notes are on the crystal's structure and ground state.", "In our tests on oxides of divalent Mn or Ni, the gap in r²SCAN with a U was mostly too narrow, by up to 1.8 eV.", "r²SCAN+U can choose the wrong magnetic order, or give one to a crystal that really has none."], "structure": {"cell": {"a": 4.891, "c": 16.289}, "sites": [["Ca", "3a", 0, 0, 0], ["Mn", "3b", 0, 0, 0.5], ["C", "6c", 0, 0, 0.2454], ["O", "18f", 0.0195, 0.2722, 0.2462]], "relaxed_in": "r²SCAN+U (U = 1.7 eV on Mn)", "starting_structure": "a calculated one from the Open Quantum Materials Database"}, "values": {"formation_energy_with_its_atom_put_in_its_element_eV": 6.63, "the_same_with_no_atom_moved_eV": 9.58, "element_as": "graphite (space group P6_3/mmc)", "change_of_net_moment_muB": 2.0}, "ground_state": {"method": "r²SCAN+U", "program": "dft", "energy_above_hull_meV_per_atom": 0, "magnetic_order": "antiferromagnetic"}, "notes_on_the_results": {"notes": ["Relaxing moves the nearest atoms: 3 O by 0.35 Å outwards on average. The distances that shorten by 0.4 Å or more, to under 3.6 Å, are 3 Mn–O from 2.19 to 1.74 Å, 1 Ca–O from 3.34 to 2.45 Å, 1 Ca–O from 3.34 to 2.60 Å, 1 Ca–Mn from 3.92 to 3.41 Å, 1 Ca–O from 3.34 to 2.83 Å and 3 O–O from 3.06 to 2.59 Å.", "The crystal's gap in r²SCAN+U is 4.46 eV, and the vacancy leaves 1.0 empty states in it, about 0.3 eV above the valence band, and 1.0 empty states in it, about 1.6 eV above the valence band, and 1.0 empty states in it, about 1.9 eV above the valence band, and 1.0 empty states in it, about 2.2 eV above the valence band, and 7.0 empty states in it, about 3.7 eV above the valence band (from 3.5 to 4.0 eV in this cell). Further empty levels lie down to about 0.3 eV under the conduction band.", "A learned potential (PET-OMat) gave DFT its first guess. It also pushed the atoms around this vacancy to look for other minima, and the lowest that it reached in that way led DFT to a higher form. From the undistorted crystal, DFT reached the same energy. Two further starting structures for DFT had a new bond between two of the vacancy's anions, or one anion moved into the empty site. Those gave no clearly lower form. Also relaxed: the same site from a starting structure with bonded anions, 0.01 eV higher (its largest move is O's 0.67 Å and its shortest new contact is O–O at 1.38 Å); the same site from a pushed guess, 0.25 eV higher (its largest move is O's 1.05 Å, its shortest new contact is O–O at 1.44 Å and its highest filled level lies about 0.8 eV above the valence band)."]}, "run_times": {"this_property": ["The learned potential PET-OMat, relaxations of a supercell with a vacancy (119 atoms, 1 defect position): 2.0 min on 16 vCPUs (Intel Xeon).", "r²SCAN+U relaxation in a fixed cell, 6 runs (8 k-points, spin-polarised): from 1.7 min (120 atoms, 5 steps) to 4.0 min (119 atoms, 16 steps) on 16 vCPUs (AMD EPYC), summing to 17 min.", "r²SCAN+U single point, 5 runs (spin-polarised): from 7 s (20 atoms, 48 k-points) to 2.8 min (119 atoms, 18 k-points) on 16 vCPUs (AMD EPYC), summing to 7.5 min.", "Together these used 7.2 vCPU-hours.", "Its runs, timed or not, include those on the perfect crystal, but not any shared ones behind its element's energy."]}}